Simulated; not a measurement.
{"formula": "ScRh2Sn", "space_group": "Fm-3m", "property": "relaxed structure and formation energy", "method": {"name": "r²SCAN", "program": "dft", "known_error": "On alloys and other crystals with few anions or none in our tests, it missed measured formation enthalpies by 0.05 eV per atom and volumes by 1.5% on average. Its competing phases and elements may have used any of our builds. Put on one zero, their energies agreed within 0.13 meV per atom in nine of ten, but about one magnetic run in fifty ended in another state."}, "notes": ["A learned potential took the relaxation's first steps, and DFT finished it. No distortion of lower symmetry was looked for, except any that an order of spins or orbitals brings, so the crystal may be unstable against one.", "The values with spin–orbit coupling rest on a further run, with no atom moved and the spins started along c. All the others leave it out.", "The hull is built from a list of measured and predicted phases of these elements, in the same method. Most of those were relaxed by a learned potential and then loosely by DFT, which in a few left the potential's cell as it was.", "In our tests the cohesive energies of 22 transition metals missed by 0.4 eV per atom on average, and a compound carries its elements' errors in proportion.", "The states at the Fermi level are averaged over about 0.1 eV.", "The formation energy is relative to hcp Sc (ferromagnetic in r²SCAN, unlike the real metal; the moments lower that metal by about 40 meV per Sc atom), fcc Rh and grey Sn.", "The relaxed crystal is itself among the listed phases, one from the Materials Project.", "r²SCAN puts grey tin, the reference for Sn, about 0.1 eV per atom too far below white tin, the metal (against the real difference in Mehl et al., arXiv:2010.07168). So a metal's formation energy can be about 0.1 eV too high for each Sn atom, as our fit to measured intermetallics also finds, with a wide scatter. That changes its energy above the hull only where elemental Sn is a competing phase.", "The magnetic orders were compared without spin–orbit coupling, which is strong on Rh, and can change which is lowest."], "caution": "Some of these results are doubtful; see the notes after them.", "structure": {"cell": {"a": 6.407}, "sites": [["Sc", "4a", 0, 0, 0], ["Rh", "8c", 0.25, 0.25, 0.25], ["Sn", "4b", 0.5, 0.5, 0.5]], "relaxed_in": "r²SCAN", "before_relaxation": {"source": "a calculated one from the Open Quantum Materials Database", "space_group": "Fm-3m", "cell": {"a": 6.449}, "sites": [["Sc", "4a", 0, 0, 0], ["Rh", "8c", 0.25, 0.25, 0.25], ["Sn", "4b", 0.5, 0.5, 0.5]]}}, "values": {"formation_energy_eV_per_atom": -0.922, "energy_above_hull_meV_per_atom": 20, "cohesive_energy_eV_per_atom": 5.46, "band_gap_eV": 0.0, "states_at_fermi_level_per_eV_per_atom": 0.49, "unenhanced_sommerfeld_coefficient_mJ_per_K2_per_mol_of_atoms": 1.16, "density_g_per_cm3": 9.33, "volume_Å3_per_atom": 16.44, "magnetic_order": "ferromagnetic", "kind_of_order_is_decided_in_this_method": true, "net_moment_μB_per_formula_unit": 0.72, "formation_energy_with_spin_orbit_eV_per_atom": -0.917, "band_gap_with_spin_orbit_eV": 0.0, "states_at_fermi_level_with_spin_orbit_per_eV_per_atom": 0.51, "dimensions_of_bonding": 3, "is_polar": false, "nearest_neighbours_Å": {"Rh–Sn": 2.77, "Sc–Rh": 2.77}, "neighbours": {"Sc": "8 Rh at 2.77 Å and 6 Sn at 3.20 Å", "Rh": "4 Sc at 2.77 Å, 4 Sn at 2.77 Å and 6 Rh at 3.20 Å", "Sn": "8 Rh at 2.77 Å and 6 Sc at 3.20 Å"}, "lowest_mixture_of_other_formulas": [{"formula": "Sc2Rh3Sn2", "space_group": "R3m", "share_of_atoms": 0.583, "formation_energy_eV_per_atom": -0.962, "structure_is_by_analogy": true}, {"formula": "Sc2Rh5Sn", "space_group": "Pbam", "share_of_atoms": 0.333, "formation_energy_eV_per_atom": -0.815, "structure_is_from": "Alexandria"}, {"formula": "RhSn", "space_group": "Pnma", "share_of_atoms": 0.083, "formation_energy_eV_per_atom": -0.488, "structure_is_by_analogy": true}], "energy_above_that_mixture_meV_per_atom": -48}, "notes_on_the_results": {"notes": ["The crystal lies 20 meV per atom above another structure of this formula, one from OQMD in space group I4/mmm. That structure has a formation energy of −0.942 eV per atom and 16.4 Å³ per atom, and is listed with 4 atoms in its primitive cell. On its own mesh of k-points, that structure's gap is zero in r²SCAN.", "The RhSn in the mixture lies 27 meV per atom below a measured form, which is in space group P2_13 (COD 1538742).", "DFT often gives a metal weak moments that the real one lacks, so this one's may not be real."]}, "run_times": {"relaxation_and_ground_state": ["The learned potential PET-MAD, first guess at the structure, which DFT may not use (4 atoms): 9 s on 4 vCPUs (AMD EPYC).", "r²SCAN single point, 8 runs: from 6 s (4 atoms, 9×9×9 k-mesh, light settings) to 36 s (8 atoms, 432 k-points, spin-polarised, light settings) on 4 vCPUs (Intel Xeon), summing to 2.2 min.", "r²SCAN relaxation, 2 runs (4 atoms): 18 s (8×8×8 k-mesh, spin-polarised, 4 steps) and 19 s (15×15×15 k-mesh, 5 steps) on 4 vCPUs (Intel Xeon).", "r²SCAN relaxation (4 atoms, 15×15×15 k-mesh, spin-polarised, 4 steps): 13 s on 16 vCPUs (Intel Xeon).", "r²SCAN single point (4 atoms, 9×9×9 k-mesh, spin-polarised, light settings): 23 s on 4 vCPUs (Intel Xeon).", "r²SCAN single point with band energies (4 atoms, 15×15×15 k-mesh, bands at 132 k-points, spin-polarised): 25 s on 4 vCPUs (Intel Xeon).", "r²SCAN single point with density of states (4 atoms, 13×13×13 k-mesh, spin-polarised): 19 s on 4 vCPUs (Intel Xeon).", "r²SCAN+SOC single point with density of states (4 atoms, 13×13×13 k-mesh): 27 s on 16 vCPUs (Intel Xeon).", "Together these used 27 vCPU-minutes."]}}